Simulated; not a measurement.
{"formula": "SrGa2O4", "space_group": "P2_1/c", "property": "Seebeck coefficient against doping and temperature", "of": {"carriers": "holes"}, "method": {"name": "Boltzmann equation at a constant relaxation time, on r²SCAN's bands with spin–orbit coupling", "program": "The DFT code and BoltzTraP2 26.3.1", "known_error": "In our only tests with gaps over 1 eV in r²SCAN, on three oxides and TiCoSb, whose gaps reach 2.2 eV, it fell short of all 14 measured coefficients, typically by a third. Our checks add no k-points between the lines that a note describes, so a value can occasionally be off by several times what they show, above all where many bands cross near an edge, as in a supercell."}, "notes": ["Each mass is that of one parabolic band with as many holes and the same conductivity or Seebeck coefficient.", "The values without an axis are for grains of all orientations side by side. In so low a symmetry the axes are the conductivity's principal ones, which are found anew at each doping and temperature.", "While one sign of carrier conducts, the coefficient depends on how the relaxation time changes with energy, and not on its length. The second set of values has scattering in proportion to the density of states, which in doped crystals missed measurements by more, nearly always falling short, and sometimes had the wrong sign.", "Doping only moves the Fermi level in the static crystal's bands, which is crude at 10²¹ per cm³. Phonon drag and polarons are left out, and whether the crystal can be so doped or so heated isn't calculated.", "The remaining notes are on the crystal's structure and ground state.", "The gap in r²SCAN is typically 20 to 30% too narrow, by our tests."], "caution": "Some of these results are doubtful; see the notes after them.", "values": {"net_doping_per_cm3": [1e+18, 1e+19, 1e+20, 1e+21], "seebeck_coefficient_microvolt_per_K": {"300 K": [754, 556, 359, 174], "600 K": [838, 640, 441, 246], "900 K": [875, 677, 478, 281]}, "seebeck_coefficient_with_scattering_by_density_of_states_microvolt_per_K": {"300 K": [680, 482, 287, 120], "600 K": [792, 593, 396, 205], "900 K": [837, 639, 441, 244]}, "seebeck_coefficient_by_axis_microvolt_per_K": {"best conducting": {"300 K": [747, 549, 353, 176], "600 K": [836, 637, 439, 244], "900 K": [868, 670, 471, 273]}, "second": {"300 K": [764, 566, 369, 181], "600 K": [844, 646, 448, 252], "900 K": [879, 680, 482, 284]}, "third": {"300 K": [755, 556, 358, 158], "600 K": [830, 632, 434, 240], "900 K": [null, null, null, null]}}, "conductivity_over_relaxation_time_1e18_per_ohm_m_s": {"300 K": [0.0013, 0.013, 0.13, 1.0], "600 K": [0.00082, 0.0082, 0.081, 0.76], "900 K": [0.00063, 0.0063, 0.063, 0.6]}, "conductivity_over_relaxation_time_by_axis_1e18_per_ohm_m_s": {"best conducting": {"300 K": [0.0017, 0.017, 0.17, 1.3], "600 K": [0.0011, 0.011, 0.11, 0.99], "900 K": [0.0008, 0.008, 0.08, 0.77]}, "second": {"300 K": [0.0014, 0.014, 0.14, 1.1], "600 K": [0.00092, 0.0092, 0.091, 0.87], "900 K": [0.00072, 0.0072, 0.072, 0.7]}, "third": {"300 K": [0.00081, 0.0081, 0.079, 0.64], "600 K": [0.00047, 0.0047, 0.046, 0.43], "900 K": [null, null, null, null]}}, "fermi_level_below_the_valence_band_top_eV": {"300 K": [-0.17, -0.11, -0.05, 0.01], "600 K": [-0.41, -0.29, -0.17, -0.04], "900 K": [-0.65, -0.48, -0.3, -0.11]}, "conductivity_mass_in_electron_masses": {"300 K": [22, 22, 22, 27], "600 K": [35, 35, 35, 37], "900 K": [45, 45, 45, 47]}, "seebeck_mass_in_electron_masses": {"300 K": [7.6, 7.6, 7.6, 7.6], "600 K": [7.2, 7.2, 7.2, 7.1], "900 K": [6.4, 6.4, 6.4, 6.3]}, "highest_power_factor_over_relaxation_time_1e10_W_per_m_K2_s": {"300 K": 3.2, "600 K": 4.6, "900 K": 4.8}, "doping_at_that_power_factor_per_cm3": {"300 K": 9e+20, "600 K": 1e+21, "900 K": 1e+21}, "seebeck_coefficient_at_that_power_factor_microvolt_per_K": {"300 K": 180, "600 K": 246, "900 K": 281}, "gap_of_these_bands_eV": 3.85}, "structure": {"cell": {"a": 8.387, "b": 8.99, "c": 10.687, "beta": 93.98}, "sites": [["Sr", "4e", 0.0041, 0.2119, 0.3692], ["Sr", "4e", 0.4639, 0.7374, 0.151], ["Ga", "4e", 0.1777, 0.0559, 0.1402], ["Ga", "4e", 0.2201, 0.5645, 0.3697], ["Ga", "4e", 0.2945, 0.1078, 0.6206], ["Ga", "4e", 0.3043, 0.5948, 0.8901], ["O", "4e", 0.0212, 0.0114, 0.8203], ["O", "4e", 0.1524, 0.2439, 0.076], ["O", "4e", 0.2173, 0.5647, 0.0419], ["O", "4e", 0.2261, 0.7495, 0.2926], ["O", "4e", 0.2594, 0.5859, 0.5395], ["O", "4e", 0.2829, 0.0792, 0.2983], ["O", "4e", 0.3516, 0.0585, 0.7859], ["O", "4e", 0.4903, 0.161, 0.5669]], "relaxed_in": "r²SCAN", "starting_structure": "a calculated one from the Materials Project"}, "ground_state": {"method": "r²SCAN", "program": "dft", "energy_above_hull_meV_per_atom": 0, "magnetic_order": "none"}, "notes_on_the_results": {"notes": ["The holes are so heavy that they may hop rather than move in bands, which the calculation assumes.", "The bands have a gap of 3.85 eV, against a gap of 3.85 eV without spin–orbit coupling.", "Within 0.3 eV of their top, the valence bands have maxima at Γ (one valley), at Γ (one valley, 0.03 eV lower), at Γ (one valley, 0.06 eV lower), at Γ (one valley, 0.12 eV lower) and further off at other points. Valleys with a barrier of under 15 meV between them count as one. Where two bands cross, the interpolation can make the crossing look like a valley.", "The sums count the calculated bands' states within 1.2 eV of the band edges, with BoltzTraP2's limit on the Fermi function's argument (fd._FD_XMAX) set to 60. For the second set, our script finds the mean squared velocity at each energy in bins of 0.005 meV, on up to eight randomly shifted k-meshes.", "BoltzTraP2 interpolated the bands from 301 k-points that symmetry leaves distinct, and misses further points near the edges by about 1 meV. The crystal's lattice planes lie up to 10.7 Å apart, so each k-point near a band edge was put on a line of 12 across the zone, at right angles to those planes. As a check, the sums were repeated with lines of half as many, and with a Fourier series that is smoother from one line to the next, each time with other random shifts. That changes the given tables of Seebeck coefficients and conductivities by 4% or less, with a coefficient's size taken as at least 86 μV/K and at most 500. Any that it changes by over 5%, or doesn't give, is null, as is an axis's coefficient wherever its conductivity is. So is any mass or power factor that rests on one, or itself changes by over 10%, or whose best doping isn't settled.", "The highest power factor is sought among the dopings of 10¹⁷ to 10²¹ per cm³ that give the coefficient the carriers' own sign, and leave the Fermi level within 0.5 eV of the gap. At 600 and 900 K it is still rising at one of those limits."]}, "run_times": {"this_property": ["r²SCAN+SOC single point with band energies, 3 runs (56 atoms, 12 k-points): from 2.2 min (bands at 20 k-points) to 3.4 min (bands at 63 k-points) on 16 vCPUs (AMD EPYC), summing to 8.5 min.", "r²SCAN+SOC single point with band energies, 3 runs (56 atoms, 12 k-points): from 4.9 min (bands at 68 k-points) to 5.1 min (bands at 69 k-points) on 16 vCPUs (Intel Xeon), summing to 15 min.", "BoltzTraP2, band interpolation and Boltzmann transport, 3 runs (56 atoms, 45 bands): from 12 s to 40 s (both of those: 301 irreducible k-points) on 4 vCPUs, summing to 92 s.", "BoltzTraP2, band interpolation and search for valleys (56 atoms, 45 bands, 101 irreducible k-points): 3 s on 4 vCPUs (AMD EPYC).", "Together these used 6.3 vCPU-hours."]}}